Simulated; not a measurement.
{"formula": "BaSr3Ti4O12", "space_group": "I4mm", "property": "core-level shift in X-ray photoemission", "of": {"line": "O 1s", "reference": "IrO₂, in space group 136"}, "method": {"name": "r²SCAN without spin–orbit coupling, with a core electron taken out of one atom in a supercell of 80 atoms, and the valence electrons relaxed (ΔSCF). Our own script subtracts the reference crystal's result", "program": "VASP 6.6.1, with our DFT code and pydefect 0.10.1 for a charged supercell's images", "known_error": "In our tests on 16 lines of oxides with a gap, 11 shifts were 0.4 to 1.5 eV above the measured ones, by 1.1 on average, and the others, which were Ti's and those of the narrow-gap Bi₂O₂Se, were up to 0.8 below them."}, "notes": ["The hole leaves the supercell charged. The screening part includes a correction of +0.38 eV for its periodic images, with the electrons' permittivity of 5.3 to 5.6 that our DFT code gives in r²SCAN.", "Counted from the valence band's top, as the known error's measurements of such crystals are too, a shift tells as much of that top as of the atom's charge. Counted from the Fermi level, as most spectra are, the line would lie higher by up to that top's real distance from the conduction band. The top is r²SCAN's, whose error differs between kinds of state, so a small shift between two crystals with unlike tops may be the functional's.", "The sites of O are numbered as the structure lists them, and a value without a site is the mean over its atoms.", "A positive shift is a higher binding energy than the reference's. The initial-state part is from the level's depth in the ground state, and the screening part is positive where the hole is screened less well than in the reference. Satellites, vibrations and surfaces are left out.", "The level's depth is from the crystal's own cell, and the screening part from two runs of the supercell with the same settings, with the hole and without. There the hole's atom is a species of its own, and the others may have softer PAW files.", "The reference was calculated at its measured structure.", "The remaining notes are on the crystal's structure and ground state.", "The gap in r²SCAN is typically 20 to 30% too narrow, by our tests."], "values": {"binding_energy_from_the_valence_band_top_eV": 527.78, "binding_energy_shift_eV": -2.22, "initial_state_part_eV": -3.36, "screening_part_eV": 1.14, "binding_energy_from_the_valence_band_top_by_site_eV": {"O1": 527.85, "O2": 527.73, "O3": 527.76}, "binding_energy_shift_by_site_eV": {"O1": -2.15, "O2": -2.27, "O3": -2.24}, "initial_state_part_by_site_eV": {"O1": -3.29, "O2": -3.41, "O3": -3.37}, "screening_part_by_site_eV": {"O1": 1.14, "O2": 1.13, "O3": 1.13}, "counted_from": "the valence band's top", "reference_counted_from": "the Fermi level"}, "structure": {"cell": {"a": 7.844, "c": 7.927}, "sites": [["Ba", "2a", 0, 0, 0.0004], ["Sr", "2a", 0, 0, 0.4955], ["Sr", "4b", 0, 0.5, 0.4962], ["Ti", "8c", 0.2497, 0.2497, 0.744], ["O", "8c", 0.2472, 0.2472, 0.5089], ["O", "8d", 0.2512, 0, 0.2589], ["O", "8d", 0.2527, 0, 0.7565]], "relaxed_in": "r²SCAN", "starting_structure": "an ordered model of a disordered alloy, made by putting other elements into a structure from the Materials Project or the Crystallography Open Database and relaxing it with the learned potential PET-OMat"}, "ground_state": {"method": "r²SCAN", "program": "our DFT code", "energy_above_hull_meV_per_atom": 5, "magnetic_order": "none"}, "run_times": {"this_property": ["Our DFT code, r²SCAN DFPT permittivity and Born charges with their ground state (20 atoms, 72 k-points, further k-points of its own for the field's response): 19 s on 16 vCPUs (AMD EPYC).", "pydefect, image-charge correction: 3 s on 4 vCPUs (AMD EPYC).", "Its runs, timed or not, include those on its reference."]}}